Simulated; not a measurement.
{"formula": "Ag5Zn6Al", "space_group": "C2/m", "property": "orbital make-up of the electronic states", "method": {"name": "r²SCAN, with Löwdin's projections of the states", "program": "our DFT code", "known_error": "In our tests on 61 crystals, our DFT code and VASP agreed within 0.05 eV on a centre and 1 point on a share nine times in ten, but another choice of orbitals often changes a share by 10 to 60% of itself, and typically moves a centre by 0.1 eV, or by 0.3 for an early metal's d and 0.7 for a metal's p."}, "notes": ["Our DFT code projects the states on free atoms' orbitals, made orthogonal by Löwdin's method, and our own script averages over energy, so counts and shares are approximate.", "A shell's centre is the mean energy of the middle 80% of its filled states, over all its element's atoms, and its marks are the means around their 10% and 90% points. Its count includes its share of the bonds, so a formally empty shell has one too.", "In our tests against measurement (in arXiv:1505.05245 and arXiv:2007.11150), r²SCAN put the d states of Zn and Cd 1.6 to 3.2 eV too high.", "Energies are from the Fermi level, and states are counted down to −12 eV, or −17 for Zn 3d and Al 3p. A shell may have gaps between its marks, so its centre is a mean and needn't be a level. Weight in a distant band can pull a mark far out, and the centre too.", "Densities of states are of both spins, and are converged to about 5%, except beside narrow peaks and in dips. Those at the Fermi level are averaged over about 0.1 eV, so beside a steep edge they take in its tail."], "caution": "Some of these results are doubtful; see the notes after them.", "structure": {"cell": {"a": 9.125, "b": 8.486, "c": 4.895, "beta": 100.45}, "sites": [["Ag", "2a", 0, 0, 0], ["Ag", "4g", 0, 0.338, 0], ["Ag", "4h", 0, 0.1728, 0.5], ["Zn", "4i", 0.2471, 0, 0.7347], ["Zn", "8j", 0.2501, 0.3355, 0.7549], ["Al", "2d", 0, 0.5, 0.5]], "relaxed_in": "r²SCAN", "starting_structure": "a calculated one from the Alexandria database"}, "values": {"filled_shells": {"Ag 4d": {"electrons_per_atom": 9.8, "centre_eV": -5.52, "lower_mark_eV": -6.9, "upper_mark_eV": -4.2}, "Zn 3d": {"electrons_per_atom": 10.0, "centre_eV": -7.88, "lower_mark_eV": -8.3, "upper_mark_eV": -7.2}, "Al 3p": {"electrons_per_atom": 3.2, "centre_eV": -3.92, "lower_mark_eV": -8.0, "upper_mark_eV": -0.7}}, "states_at_the_fermi_level_per_eV_per_atom": 0.25, "mean_states_per_eV_per_atom_in_ranges_from_the_fermi_level": {"−1.5 to 0 eV": 0.26, "−0.3 to 0 eV": 0.25, "0 to 0.3 eV": 0.23, "0 to 1.5 eV": 0.27}, "shares_at_the_fermi_level_percent": {"Al 3p": 13, "Ag 4d": 6, "Zn 3d": 1, "the rest": 79}, "states_at_the_fermi_level_per_eV_per_atom_of_its_element": {"Ag 4d": 0.036, "Zn 3d": 0.006, "Al 3p": 0.4}}, "ground_state": {"method": "r²SCAN", "program": "our DFT code", "energy_above_hull_meV_per_atom": 42, "magnetic_order": "none"}, "notes_on_the_results": {"notes": ["Within 1.5 eV of the Fermi level the density of states, per eV and atom and averaged over about 0.1 eV, is highest (0.31) at +1.25 eV. Within 1.5 eV of the Fermi level it is lowest (0.23) at +0.10 eV.", "The rest of the states lies in shells that aren't named, such as most elements' outer s, or in no orbital, as between the atoms. At the Fermi level it is so large that the named shells are a poor description. Most metals' empty p shells aren't projected on, so their neighbours' counts and shares take in part of that weight."]}, "run_times": {"this_property": ["Our DFT code, r²SCAN single point with density of states (12 atoms, 288 k-points, 1,694-point k-mesh for the density of states): 37 s on 16 vCPUs (AMD EPYC)."]}}